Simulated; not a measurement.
{"formula": "Sr3Cr(BO3)3", "space_group": "R-3", "property": "effective masses", "method": {"name": "r²SCAN+U without spin–orbit coupling or phonons, as the bare bands' conductivity masses, averaged over each edge's carriers at 300 K", "program": "The DFT code and BoltzTraP2 26.3.1"}, "notes": ["A carrier's mass is the harmonic mean over directions.", "The distance to the next band is the least at one k-point, among the states within 0.1 eV of the edge.", "A density-of-states mass is that of one band with both spins which would hold as many carriers.", "The moments are held in their order, which a real crystal may have lost at 300 K. Another order, even of nearly the same energy, can halve or double a heavy mass.", "Values are capped at 50 mₑ. A heavier mass is only rough, and the interpolation's noise can make it far too light.", "These masses can depend strongly on the U, and with the same U two codes differed by a quarter in one of our tests. Real carriers in such a crystal may hop as small polarons, which are left out.", "Coordinates of k are in the reciprocal axes of the conventional cell.", "The remaining notes are on the crystal's structure and ground state.", "In our tests on oxides, the gap in r²SCAN with a U missed measured ones by 0.5 eV on average, and was about as often too wide as too narrow.", "r²SCAN+U can choose the wrong magnetic order, or give one to a crystal that really has none."], "caution": "Some of these results are doubtful; see the notes after them.", "structure": {"cell": {"a": 11.969, "c": 9.011}, "sites": [["Sr", "18f", 0.0391, 0.4722, 0.3049], ["Cr", "3a", 0, 0, 0], ["Cr", "3b", 0, 0, 0.5], ["B", "18f", 0.054, 0.1845, 0.232], ["O", "18f", 0.0101, 0.2639, 0.1842], ["O", "18f", 0.0257, 0.8801, 0.1374], ["O", "18f", 0.0482, 0.1578, 0.3824]], "relaxed_in": "r²SCAN+U (U = 1 eV on Cr)", "starting_structure": "a guess, made by putting other elements into another crystal's structure, and relaxing or resizing it with learned potentials"}, "values": {"electron_mass_mₑ": 7.5, "electron_masses_by_direction_mₑ": {"in the ab plane": 21, "along c": 3.3}, "electron_density_of_states_mass_mₑ": 8.6, "effective_density_of_conduction_states_at_300_K_per_cm3": 6.4e+20, "conduction_bottom_at": "Γ", "distance_to_the_next_conduction_band_of_its_spin_eV": 0.0, "distance_to_the_conduction_bottom_of_the_other_spin_eV": 0.9, "hole_mass_mₑ": 10, "hole_masses_by_direction_mₑ": {"in the ab plane": "over 50", "along c": 3.7}, "hole_density_of_states_mass_mₑ": 12, "effective_density_of_valence_states_at_300_K_per_cm3": 1.1e+21, "valence_top_at": "zone-boundary point k = (0.5, 0.5, 0)", "distance_to_the_next_valence_band_of_its_spin_eV": 0.0, "distance_to_the_valence_top_of_the_other_spin_eV": 0.64}, "ground_state": {"method": "r²SCAN+U", "program": "dft", "energy_above_hull_meV_per_atom": 0, "magnetic_order": "ferromagnetic", "kind_of_order_is_decided_in_this_method": false}, "notes_on_the_results": {"notes": ["Two bands of one spin meet at the conduction bottom.", "Holes, whose edge lies at the zone-boundary point k = (0.5, 0.5, 0): 79 mₑ in the ab plane and 3.70 along c, with a harmonic mean of 10.2. Their density-of-states mass, that of one band with both spins which would hold as many carriers as all their valleys do, is 12.5 mₑ. At the edge's own wavevector, the next band of its spin lies 0.03 eV lower. Among the states within 0.1 eV of the edge, that vertical distance falls to zero. The other spin's edge lies about 0.64 eV lower.", "The remaining notes are on the crystal's structure and ground state.", "The magnetic order is undecided, since the lowest states are too close to rank with confidence."], "on_the_method": {"known_error": "We have no test on magnets or on bands as narrow as its electrons' and holes', whose masses depend strongly on the functional and the U, and whose real carriers often hop as small polarons."}}, "run_times": {"this_property": ["r²SCAN+U single point with band energies, 4 runs (32 atoms, 128 k-points, spin-polarised): from 33 s (bands at 30 k-points) to 1.9 min (bands at 320 k-points) on 16 vCPUs (AMD EPYC), summing to 5.0 min.", "BoltzTraP2, band interpolation and Boltzmann transport (32 atoms, 8 bands, 200 irreducible k-points): 3 s on 4 vCPUs (Intel Xeon).", "Together these used 81 vCPU-minutes."]}}